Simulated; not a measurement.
{"series": "Capture at the (+1/0) level of P on an anion's site, in several hosts", "what_changes": "the host", "about": "These values are gathered from the members' own records, and the series may have further members that aren't given here. A pair of members is compared in the methods that have both. The methods disagree on it if two put it in opposite orders, each by more than any stated margin, and it's otherwise too close to tell if one is within that margin. Signs are counted likewise. A percentage is null where the mean size is within the margin. Agreement between methods doesn't show that they're right.", "quantities": [{"quantity": "the level above the valence band, in eV", "methods_and_checks": ["DFT, in supercells of 120 to 224 sites, with the screened hybrid HSE06, r²SCAN with 1/ε∞ of exact exchange (DD-r²SCAN), the middle-range hybrid HISS and plain r²SCAN. Each has its own band edges and its own curves, along the line between the two charges' minima. A small v is a vacancy. HSE06's levels passed their lab check, missing 55 measured ones, mostly in Si, Ge and GaN, by 0.13 eV on average (10% of the gap), while HISS's and r²SCAN's failed it. HSE06's differences within a host missed by 0.14 eV, nearly their own mean size, its only three in oxides were about 0.4 eV too shallow, and no gate oxide or silicon nitride was checked."], "members": [{"member": "P_Se in zinc-blende ZnSe", "note": "Its own record has further notes. It's outside the gap in r²SCAN.", "HSE06": 0.21, "DD-r²SCAN": 0.24, "HISS": 0.43, "r²SCAN": -0.46}, {"member": "P_O in wurtzite ZnO", "note": "+1 is never the stable charge. Its own record has further notes.", "HSE06": 1.26, "DD-r²SCAN": 1.53, "HISS": 1.68, "r²SCAN": 0.13}, {"member": "P_N in wurtzite GaN", "note": "It's outside the gap in r²SCAN.", "HISS": 0.35, "r²SCAN": -0.08}, {"member": "P_S in zinc-blende ZnS", "note": "Its own record has further notes. It's outside the gap in r²SCAN.", "HSE06": 0.52, "HISS": 0.77}, {"member": "P_N in wurtzite AlN", "HSE06": 0.93, "DD-r²SCAN": 1.4, "HISS": 1.3, "r²SCAN": 0.48}, {"member": "P_O in monoclinic HfO₂", "note": "It lies on site 2 of O's 2 kinds (3 Hf at a mean 2.08 Å in the crystal). 0 is never the stable charge. Its own record has further notes. In P_O(+1), P has left its site.", "HSE06": 3.72, "DD-r²SCAN": 4.08, "HISS": 4.33, "r²SCAN": 2.79}, {"member": "P_O in rock-salt MgO", "note": "Its own record has further notes.", "HSE06": 2.15, "DD-r²SCAN": 3.18, "HISS": 2.7, "r²SCAN": 1.49}, {"member": "P_O in α-quartz SiO₂", "note": "Its own record has further notes.", "HSE06": 2.25, "DD-r²SCAN": 3.97, "HISS": 2.96, "r²SCAN": 1.44}, {"member": "P_O in α-Al₂O₃", "note": "Its own record has further notes.", "HSE06": 3.67, "DD-r²SCAN": 4.62, "HISS": 4.29, "r²SCAN": 2.74}]}, {"quantity": "the mean of the two charges' relaxation energies, in eV", "methods_and_checks": ["DFT, in supercells of 120 to 224 sites, with the screened hybrid HSE06, r²SCAN with 1/ε∞ of exact exchange (DD-r²SCAN), the middle-range hybrid HISS and plain r²SCAN. Each has its own band edges and its own curves, along the line between the two charges' minima. A small v is a vacancy. These missed their lab check: 20 in HSE06, mostly in GaN, were too large by 0.17 eV on average (53% of their mean), as an offset and not a factor, though changes within a host were good to 28%."], "members": [{"member": "P_Se in zinc-blende ZnSe", "note": "Its own record has further notes. HSE06's, DD-r²SCAN's, HISS's and r²SCAN's rest on an extended curve.", "HISS": 1.79}, {"member": "P_O in wurtzite ZnO", "note": "+1 is never the stable charge. Its own record has further notes. HSE06's, DD-r²SCAN's, HISS's and r²SCAN's rest on an extended curve.", "HSE06": 1.99, "DD-r²SCAN": 2.13, "HISS": 2.31, "r²SCAN": 1.54}, {"member": "P_N in wurtzite GaN", "note": "HSE06's and DD-r²SCAN's rest on an extended curve.", "HSE06": 0.37, "HISS": 0.5, "r²SCAN": 0.2}, {"member": "P_S in zinc-blende ZnS", "note": "Its own record has further notes. HSE06's and r²SCAN's rest on an extended curve.", "HSE06": 1.8, "DD-r²SCAN": 1.85, "HISS": 2.03}, {"member": "P_N in wurtzite AlN", "note": "r²SCAN's rests on an extended curve.", "HSE06": 0.76, "DD-r²SCAN": 0.83, "HISS": 0.89, "r²SCAN": 0.66}, {"member": "P_O in monoclinic HfO₂", "note": "It lies on site 2 of O's 2 kinds (3 Hf at a mean 2.08 Å in the crystal). 0 is never the stable charge. Its own record has further notes. In P_O(+1), P has left its site.", "HSE06": 1.97, "DD-r²SCAN": 2.09, "HISS": 2.17, "r²SCAN": 1.84}, {"member": "P_O in rock-salt MgO", "note": "Its own record has further notes.", "HSE06": 1.06, "DD-r²SCAN": 1.14, "HISS": 1.15}, {"member": "P_O in α-quartz SiO₂", "note": "Its own record has further notes.", "HSE06": 1.25, "DD-r²SCAN": 1.33, "HISS": 1.32, "r²SCAN": 1.17}, {"member": "P_O in α-Al₂O₃", "note": "Its own record has further notes.", "HSE06": 2.55, "DD-r²SCAN": 2.77, "HISS": 2.79, "r²SCAN": 2.41}]}, {"quantity": "the classical barrier to capturing an electron, in eV, where the level is in the gap and the curves give one under 2.5", "methods_and_checks": ["DFT, in supercells of 120 to 224 sites, with the screened hybrid HSE06, r²SCAN with 1/ε∞ of exact exchange (DD-r²SCAN), the middle-range hybrid HISS and plain r²SCAN. Each has its own band edges and its own curves, along the line between the two charges' minima. A small v is a vacancy. These missed their lab check: half of 16 in HSE06 were 0.12 to 2.3 eV where the measured activation energy is under 0.09, so a high one doesn't show that the real capture is slow."], "members": [{"member": "P_Se in zinc-blende ZnSe", "note": "Its own record has further notes.", "HSE06": 0.04, "DD-r²SCAN": 0.0, "HISS": 0.02}, {"member": "P_O in wurtzite ZnO", "note": "+1 is never the stable charge. Its own record has further notes. DD-r²SCAN's rests on an extended curve."}, {"member": "P_N in wurtzite GaN", "note": "HSE06's is over 2.5."}, {"member": "P_S in zinc-blende ZnS", "note": "Its own record has further notes. DD-r²SCAN's and HISS's rest on an extended curve.", "HSE06": 0.0, "DD-r²SCAN": 0.06, "HISS": 0.01}, {"member": "P_N in wurtzite AlN", "note": "HSE06's is over 2.5."}, {"member": "P_O in monoclinic HfO₂", "note": "It lies on site 2 of O's 2 kinds (3 Hf at a mean 2.08 Å in the crystal). 0 is never the stable charge. Its own record has further notes. In P_O(+1), P has left its site. HSE06's, HISS's and r²SCAN's rest on an extended curve.", "HSE06": 0.0, "HISS": 0.01, "r²SCAN": 0.0}, {"member": "P_O in rock-salt MgO", "note": "Its own record has further notes. HSE06's is over 2.5. r²SCAN's rests on an extended curve."}, {"member": "P_O in α-quartz SiO₂", "note": "Its own record has further notes. HSE06's is over 2.5."}, {"member": "P_O in α-Al₂O₃", "note": "Its own record has further notes. r²SCAN's rests on an extended curve."}]}, {"quantity": "the classical barrier to capturing a hole, in eV, where the level is in the gap and the curves give one under 2.5", "methods_and_checks": ["DFT, in supercells of 120 to 224 sites, with the screened hybrid HSE06, r²SCAN with 1/ε∞ of exact exchange (DD-r²SCAN), the middle-range hybrid HISS and plain r²SCAN. Each has its own band edges and its own curves, along the line between the two charges' minima. A small v is a vacancy. These missed their lab check: half of 16 in HSE06 were 0.12 to 2.3 eV where the measured activation energy is under 0.09, so a high one doesn't show that the real capture is slow."], "members": [{"member": "P_Se in zinc-blende ZnSe", "note": "Its own record has further notes. HSE06's and DD-r²SCAN's rest on an extended curve."}, {"member": "P_O in wurtzite ZnO", "note": "+1 is never the stable charge. Its own record has further notes. HISS's rests on an extended curve.", "HSE06": 0.0, "HISS": 0.08}, {"member": "P_N in wurtzite GaN", "note": "HSE06's and DD-r²SCAN's rest on an extended curve.", "HSE06": 0.02, "DD-r²SCAN": 0.0, "HISS": 0.01}, {"member": "P_S in zinc-blende ZnS", "note": "Its own record has further notes. HSE06's rests on an extended curve.", "DD-r²SCAN": 0.07}, {"member": "P_N in wurtzite AlN", "note": "HSE06's, DD-r²SCAN's, HISS's and r²SCAN's rest on an extended curve.", "HSE06": 0.03, "r²SCAN": 0.01}, {"member": "P_O in monoclinic HfO₂", "note": "It lies on site 2 of O's 2 kinds (3 Hf at a mean 2.08 Å in the crystal). 0 is never the stable charge. Its own record has further notes. In P_O(+1), P has left its site. HSE06's is not found, as the level stops moving."}, {"member": "P_O in rock-salt MgO", "note": "Its own record has further notes. HSE06's, DD-r²SCAN's, HISS's and r²SCAN's rest on an extended curve.", "r²SCAN": 0.09}, {"member": "P_O in α-quartz SiO₂", "note": "Its own record has further notes.", "r²SCAN": 0.03}, {"member": "P_O in α-Al₂O₃", "note": "Its own record has further notes. HSE06's is not found, as the level stops moving."}]}]}